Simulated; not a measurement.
{"formula": "TlAgTe", "space_group": "Pnma", "property": "point defect", "of": {"defect": "interstitial H"}, "method": {"name": "DD-RSH-CAM supercell at one k-point, with the atoms held where r²SCAN+rVV10 left them after a search in PBEsol, and corrected for its size", "program": "VASP 6.6.1, with our DFT code for the band gap and the permittivities, our DFT code for the step to the valence-band top, and pydefect 0.10.1 for the correction", "known_error": "Hydrogen's levels were 0.13 eV from measured ones on average in eight semiconductors. Any check of this hybrid's levels against measurement, here or in the notes, used r²SCAN's step from the supercell's highest filled level to the valence-band top. None was repeated with the hybrid's own step, which is used here. That step is calculated in our DFT code, and is taken to be the same in VASP. At its one k-point the perfect supercell has relaxed to a structure that differs by 0.09 Å (root mean square) from the crystal's own cell. The band edges are that cell's, and the supercell's may differ, so the levels' places in the gap are less sure."}, "notes": ["Charges from +1 to −1 were calculated, in a supercell of 48 atoms whose images lie 11.7 Å apart. There, at one mean-value k-point, away from Γ, VASP relaxed eleven defect structures with PBEsol, and then, with r²SCAN+rVV10, the best at each charge that the defect held. A relaxation stops, often at its first step in the second functional, once it is predicted to gain under 4 meV more in the first or 8 meV in the second, and that gain is counted. One that runs out of steps may have up to 50 meV left. The size correction (after Kumagai and Oba) uses a static permittivity of 30 to 44 by axis.", "Only its likeliest places were calculated, so a lower one may have been missed. Only the nearest neighbours are listed, so longer bonds may be left out.", "The remaining notes are on the crystal's structure and ground state.", "r²SCAN+rVV10 puts Cu's and Ag's filled d levels too high, so such a compound's gap is typically 0.6 to 1.1 eV too narrow, and can close.", "With spin–orbit coupling a gap in r²SCAN+rVV10 is usually too narrow, so it needn't be nearer the real one than the gap without."], "structure": {"cell": {"a": 8.696, "b": 4.885, "c": 7.823}, "sites": [["Tl", "4c", 0.0144, 0.25, 0.1761], ["Ag", "4c", 0.335, 0.25, 0.916], ["Te", "4c", 0.1842, 0.25, 0.6013]], "relaxed_in": "r²SCAN+rVV10", "starting_structure": "a measured one from the Crystallography Open Database"}, "values": {"host_band_gap_eV": 1.07, "stable_charges": [1, -1], "transition_levels": [{"charges": "+1/-1", "above_valence_band_eV": 0.76, "below_conduction_band_eV": 0.31}]}, "ground_state": {"method": "r²SCAN+rVV10", "program": "our DFT code", "energy_above_hull_meV_per_atom": 0, "magnetic_order": "none"}, "notes_on_the_results": {"notes": ["VASP then ran DD-RSH-CAM on three of the defect's structures and on the perfect cell, with the atoms held. Those are the states that were stable in r²SCAN or might become so, and the hybrid hasn't tested any other charge. The valence-band top is the perfect cell's highest level, moved by DD-RSH-CAM's own step from its k-point to the true top, and the gap of 1.1 eV is DD-RSH-CAM's by our DFT code. These values leave out spin–orbit coupling, which narrows the ground state's gap by 0.25 eV. The step from the perfect cell's highest filled level to the valence-band top is 0.29 eV, by two DD-RSH-CAM runs in our DFT code on r²SCAN+rVV10's structures: the perfect supercell at its one k-point, and the crystal's own cell on a k-mesh. Having only one k-point shifts that level, usually downwards through the exact exchange, and counting the step from it cancels that error. DD-RSH-CAM's share of exact exchange falls from 100% at short range to 6% at long range, which is the inverse of the crystal's electronic permittivity, and is half way between at 0.4 Å.", "As the Fermi level rises through the gap, the defect's charge goes from +1 to −1. (+1/−1) lies 0.76 eV above the valence-band top and 0.31 eV below the conduction-band bottom. It takes more than one electron at once (negative U), and there the charge 0 lies 0.31 eV higher by a hydrogen-like estimate.", "Counting from the valence-band top, the study from r²SCAN+rVV10's energies, in HSE06's gap of 1.1 eV, has (+1/−1) at 0.73 eV. That puts (+1/−1) 0.36 eV below HSE06's conduction-band bottom.", "At a charge of +1, it has 1 Te at 1.75 Å and 1 Ag at 2.08 Å. At a charge of −1, it has 1 Ag at 1.90 Å and 2 Tl at 2.24 Å."]}, "run_times": {"this_property": ["Our DFT code, r²SCAN DFPT permittivity and Born charges with their ground state (12 atoms, 72 k-points, 270-point k-mesh for the density and further k-points of its own for the field's response): 2.7 min on 16 vCPUs (AMD EPYC).", "Our DFT code, RPA@r²SCAN dielectric matrix at one q-point with its ground state (12 atoms, 2 k-points, 1,386 empty bands, 150 eV screening cutoff): 65 s on 16 vCPUs (Intel Xeon).", "Our DFT code, DD-RSH-CAM single point, 2 runs (12 atoms, 54 k-points): 2.5 to 3.1 min each on 16 vCPUs (Intel Xeon).", "Our DFT code, DD-RSH-CAM's screened stand-in single point with band energies (12 atoms, 54 k-points, bands at 9 k-points): 3.6 min on 16 vCPUs (AMD EPYC).", "Our DFT code, r²SCAN single point, 2 runs (12 atoms): 9 s (45 k-points) and 13 s (128 k-points) on 4 vCPUs (Intel Xeon 6975P-C).", "Our DFT code, r²SCAN single point with band energies, 5 runs (12 atoms, 72 k-points): from 12 s (bands at 10 k-points) to 38 s (bands at 87 k-points) on 4 vCPUs, summing to 1.9 min.", "Our DFT code, HSE06 single point with band energies (12 atoms, 54 k-points, bands at 8 k-points): 5.2 min on 16 vCPUs (AMD EPYC).", "Our DFT code, HSE06 single point (12 atoms, 54 k-points): 2.1 min on 16 vCPUs (AMD EPYC).", "Our DFT code, r²SCAN single point with band energies (12 atoms, 72 k-points, bands at 4 k-points): 17 s on 4 vCPUs (AMD EPYC).", "Our DFT code, r²SCAN DFPT Γ-point phonons, permittivity and Born charges with their ground state (12 atoms, 72 k-points, 270-point k-mesh for the density and further k-points of its own for the field's response): 3.3 min on 16 vCPUs (AMD EPYC).", "pydefect, finite-size charge corrections, 13 runs: 2 to 3 s each on 4 vCPUs (AMD EPYC), summing to 33 s.", "Our DFT code, DD-RSH-CAM single point of the perfect supercell for the step to the valence-band top (48 atoms, 1 k-point): 20 s on 16 vCPUs (Intel Xeon).", "Our DFT code, DD-RSH-CAM single point with band edges for the step to the valence-band top (12 atoms, 60 k-points): 19 s on 16 vCPUs (Intel Xeon).", "Its runs, timed or not, include those on the perfect crystal, and the semilocal search for the defect's structures."]}}